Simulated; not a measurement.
{"formula": "Bi2ScInO6", "space_group": "R3", "property": "refractive index and optical absorption", "method": {"name": "r²SCAN by independent particles, moved to HSE06's gap, without excitons, local fields, phonons or spin–orbit coupling", "program": "dft", "known_error": "In our tests on 54 crystals with direct gaps over 1.2 eV, it missed the refractive index measured below the gap by 3% on average, while Abbe numbers were about a quarter too high, and absorption near the edge was often only half the measured."}, "notes": ["The onsets share the error of HSE06's gap. In our tests on 56 compounds of Tl, Pb or Bi, HSE06 without spin–orbit coupling missed the measured gap by 0.5 eV on average, and was usually too wide.", "Coordinates of k are in the reciprocal axes of the conventional cell.", "The remaining notes are on the crystal's structure and ground state.", "With spin–orbit coupling a gap in r²SCAN is usually too narrow, so it needn't be nearer the real one than the gap without."], "caution": "Some of these results are doubtful; see the notes after them.", "values": {"refractive_index_at_long_wavelengths": 2.26, "electronic_permittivity": 5.11, "refractive_index_at_589_nm": 2.34, "refractive_index_at_589_nm_by_polarisation": {"across c": 2.36, "along c": 2.3}, "birefringence_at_long_wavelengths": 0.051, "birefringence_at_589_nm": 0.064, "abbe_number": 21, "onset_of_direct_absorption_at_1_per_μm_eV": 4.4, "onset_above_band_gap_eV": 0.24, "onset_of_direct_absorption_at_10_per_μm_eV": 4.44, "direct_absorption_at_589_nm_per_μm": 0, "efficiency_of_an_ideal_solar_cell_0.5_μm_thick_by_direct_absorption_percent": 0.0}, "structure": {"cell": {"a": 5.806, "c": 14.532}, "sites": [["Bi", "3a", 0, 0, 0], ["Bi", "3a", 0, 0, 0.4999], ["Sc", "3a", 0, 0, 0.2148], ["In", "3a", 0, 0, 0.7156], ["O", "9b", 0.0962, 0.3575, 0.2755], ["O", "9b", 0.0968, 0.7286, 0.777]], "relaxed_in": "r²SCAN", "starting_structure": "a calculated one from the Alexandria database"}, "ground_state": {"method": "r²SCAN", "program": "dft", "energy_above_hull_meV_per_atom": 31, "magnetic_order": "none"}, "notes_on_the_results": {"notes": ["Every transition is moved up by 0.71 eV, which makes the least direct gap 4.40 eV, as in HSE06. The band gap in HSE06 is 4.16 eV, and without phonons nothing is absorbed between the two.", "The transition across r²SCAN's least direct gap, at the zone-boundary point k = (0, 0.5, 1), is allowed: its Kane energy 2|p|²/m is 1.78 eV, as a mean over polarisations (2.1 across c and 1.2 along c).", "Up to 11 eV, the mean ε₂, smoothed, has peaks of 8.4 at 6.6 eV, 8.2 at 7.2 eV and 5.8 at 8.6 eV.", "Spin–orbit coupling, which is left out, narrows the least direct gap by 0.45 eV, and may move the onsets by as much.", "The remaining notes are on the crystal's structure and ground state.", "Without spin–orbit coupling, a wide gap in r²SCAN of an oxide of Bi is typically within about 10% of the measured edge of absorption."]}, "run_times": {"this_property": ["HSE06 single point with band energies (10 atoms, 50 k-points, bands at 3 k-points): 23 s on 16 vCPUs (AMD EPYC).", "r²SCAN single point with independent-particle optics, 2 runs (10 atoms, 5×5×5 k-mesh): 14 s (1 k-point for the optics, 23 empty bands) and 4.3 min (36 empty bands) on 4 vCPUs (AMD EPYC).", "Together these used 24 vCPU-minutes."]}}